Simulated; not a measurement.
{"formula": "Hf4Zr3N8", "space_group": "C2/m", "property": "orbital make-up of the electronic states", "method": {"name": "r²SCAN, with Löwdin's projections of the states", "program": "our DFT code", "known_error": "In our tests on 61 crystals, our DFT code and VASP agreed within 0.05 eV on a centre and 1 point on a share nine times in ten, but another choice of orbitals often changes a share by 10 to 60% of itself, and typically moves a centre by 0.1 eV, or by 0.3 for an early metal's d and 0.7 for a metal's p."}, "notes": ["Our DFT code projects the states on free atoms' orbitals, made orthogonal by Löwdin's method, and our own script averages over energy, so counts and shares are approximate.", "A shell's centre is the mean energy of the middle 80% of its filled states, over all its element's atoms, and its marks are the means around their 10% and 90% points. Its count includes its share of the bonds, so a formally empty shell has one too.", "What a shell has below the lowest energy that is counted, as in the 2s bands of N, O and F, is left out, so its count can be short.", "Energies are from the Fermi level, and states are counted down to −12 eV. A shell may have gaps between its marks, so its centre is a mean and needn't be a level. Weight in a distant band can pull a mark far out, and the centre too.", "Densities of states are of both spins, and are converged to about 5%, except beside narrow peaks and in dips. Those at the Fermi level are averaged over about 0.1 eV, so beside a steep edge they take in its tail.", "The rest of the states lies in shells that aren't named, such as most elements' outer s, or in no orbital, as between the atoms. Most metals' empty p shells aren't projected on, so their neighbours' counts and shares take in part of that weight.", "These states are calculated without spin–orbit coupling, which would split Hf 5d."], "structure": {"cell": {"a": 9.056, "b": 9.059, "c": 6.398, "beta": 134.91}, "sites": [["Hf", "2a", 0, 0, 0], ["Hf", "2c", 0, 0, 0.5], ["Hf", "4e", 0.25, 0.25, 0], ["Zr", "2d", 0, 0.5, 0.5], ["Zr", "4f", 0.25, 0.25, 0.5], ["N", "4g", 0, 0.2399, 0], ["N", "4h", 0, 0.2471, 0.5], ["N", "4i", 0.2369, 0, 0.4785], ["N", "4i", 0.2381, 0, 0.9957]], "relaxed_in": "r²SCAN", "starting_structure": "a calculated one from the Alexandria database"}, "values": {"filled_shells": {"Hf 5d": {"electrons_per_atom": 2.2, "centre_eV": -4.77, "lower_mark_eV": -6.8, "upper_mark_eV": -1.3}, "Zr 4d": {"electrons_per_atom": 2.3, "centre_eV": -4.37, "lower_mark_eV": -6.7, "upper_mark_eV": -0.8}, "N 2p": {"electrons_per_atom": 4.1, "centre_eV": -4.85, "lower_mark_eV": -6.6, "upper_mark_eV": -2.9}}, "states_at_the_fermi_level_per_eV_per_atom": 0.21, "mean_states_per_eV_per_atom_in_ranges_from_the_fermi_level": {"−1.5 to 0 eV": 0.14, "−0.3 to 0 eV": 0.18, "0 to 0.3 eV": 0.2, "0 to 1.5 eV": 0.29}, "shares_at_the_fermi_level_percent": {"Zr 4d": 42, "Hf 5d": 34, "N 2p": 20, "the rest": 4}, "states_at_the_fermi_level_per_eV_per_atom_of_its_element": {"Hf 5d": 0.26, "Zr 4d": 0.43, "N 2p": 0.079}}, "ground_state": {"method": "r²SCAN", "program": "our DFT code", "energy_above_hull_meV_per_atom": 32, "magnetic_order": "none"}, "notes_on_the_results": {"notes": ["Within 1.5 eV of the Fermi level the density of states, per eV and atom and averaged over about 0.1 eV, is highest (0.37) at the upper end of that range. Within 1.5 eV of the Fermi level it is lowest (0.099) at the lower end of that range."]}, "run_times": {"this_property": ["Our DFT code, r²SCAN single point with density of states (15 atoms, 392 k-points, 2,535-point k-mesh for the density of states): 91 s on 16 vCPUs (AMD EPYC)."]}}